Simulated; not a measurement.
{"formula": "Ba2CuZnO2Se2", "space_group": "P3m1", "property": "magnetic moments under pressure", "method": {"name": "r²SCAN, from cells of slightly less and more volume with the shape and atoms relaxed, at 0 K", "program": "dft", "known_error": "In our tests of r²SCAN on three strongly magnetic metals, the net moment's fall with pressure was within 12% of the measured one in two of them, but three times too small in YFe₂, and in 29 crystals whose d ln m/d ln V was 1 or more, another meta-GGA found no magnetic order in half, and typically differed by a factor of two in the rest."}, "notes": ["The remaining notes are on the crystal's structure and ground state.", "r²SCAN binds monovalent Cu in oxides too weakly against divalent Cu and the metal, by about 0.1 eV for each Cu atom in our test against measurement. So it makes Cu₂O unstable against CuO and Cu, though the real one is stable.", "r²SCAN can give a metal moments that are too large, or that the real one lacks, and can choose the wrong order."], "caution": "The crystal's structure or ground state is in some doubt; see the notes after the results.", "structure": {"cell": {"a": 4.144, "c": 12.149}, "sites": [["Ba", "1a", 0, 0, 0], ["Ba", "1b", "1/3", "2/3", 0.4928], ["Cu", "1c", "2/3", "1/3", 0.2219], ["Zn", "1c", "2/3", "1/3", 0.7163], ["O", "1c", "2/3", "1/3", 0.0667], ["O", "1c", "2/3", "1/3", 0.5608], ["Se", "1a", 0, 0, 0.2803], ["Se", "1b", "1/3", "2/3", 0.788]], "relaxed_in": "r²SCAN", "starting_structure": "a calculated one from the Open Quantum Materials Database"}, "values": {"log_moment_slope_with_log_volume": 1.36, "hydrostatic_bulk_modulus_GPa": 54.8}, "ground_state": {"method": "r²SCAN", "program": "dft", "energy_above_hull_meV_per_atom": 95, "magnetic_order": "ferromagnetic", "kind_of_order_is_decided_in_this_method": false}, "notes_on_the_results": {"notes": ["With 2% less and more volume (steps of 0.02 in ln V), and the shape and atoms relaxed, in the same magnetic order, the pressure changes by +1.15 and −1.04 GPa, which is a bulk modulus of 54.8 GPa. Each 1% of volume changes a by 0.29% and c by 0.42%.", "The integral of the spin density's size, which is 0.11 μB per atom, changes by −3.01% when squeezed and by +2.45% when stretched, so d ln m/d ln V is 1.36. The net moment changes by −0.025 and +0.020 μB per formula unit.", "The remaining notes are on the crystal's structure and ground state.", "The magnetic order is undecided, since the lowest states are too close to rank with confidence."]}, "run_times": {"this_property": ["r²SCAN relaxation in a fixed cell, 5 runs (8 atoms, 576 k-points, spin-polarised): from 46 s (4 steps) to 99 s (5 steps) on 16 vCPUs (Intel Xeon), summing to 5.7 min."]}}